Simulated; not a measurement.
{"formula": "YCo2Zn10", "space_group": "Fmmm", "property": "magnetic moments under pressure", "method": {"name": "r²SCAN, from cells of slightly less and more volume with the shape and atoms relaxed, at 0 K", "program": "dft", "known_error": "In our tests of r²SCAN on three strongly magnetic metals, the net moment's fall with pressure was within 12% of the measured one in two of them, but three times too small in YFe₂, and in 29 crystals whose d ln m/d ln V was 1 or more, another meta-GGA found no magnetic order in half, and typically differed by a factor of two in the rest."}, "notes": ["The remaining notes are on the crystal's structure and ground state.", "r²SCAN puts the magnetic metals Cr, Fe and Co too low in energy beside many of their compounds, so one that has been made can seem unstable, most of all where that element is among its competing phases.", "r²SCAN can give a metal moments that are too large, or that the real one lacks, and can choose the wrong order."], "structure": {"cell": {"a": 4.894, "b": 12.26, "c": 12.577}, "sites": [["Y", "4a", 0, 0, 0], ["Co", "8e", 0.25, 0.25, 0], ["Zn", "8d", 0.25, 0, 0.25], ["Zn", "16m", 0, 0.1128, 0.3922], ["Zn", "16m", 0, 0.1804, 0.1696]], "relaxed_in": "r²SCAN", "starting_structure": "a calculated one from the Alexandria database"}, "values": {"log_moment_slope_with_log_volume": 0.76, "hydrostatic_bulk_modulus_GPa": 105}, "ground_state": {"method": "r²SCAN", "program": "dft", "energy_above_hull_meV_per_atom": 30, "magnetic_order": "ferromagnetic"}, "notes_on_the_results": {"notes": ["With 2% less and more volume (steps of 0.02 in ln V), and the shape and atoms relaxed, in the same magnetic order, the pressure changes by +2.20 and −2.00 GPa, which is a bulk modulus of 105 GPa. Each 1% of volume changes a by 0.31%, b by 0.33% and c by 0.36%.", "The integral of the spin density's size, which is 0.29 μB per atom, changes by −1.53% when squeezed and by +1.53% when stretched, so d ln m/d ln V is 0.76. The net moment changes by −0.034 and +0.035 μB per formula unit."]}, "run_times": {"this_property": ["r²SCAN relaxation in a fixed cell, 8 runs (13 atoms, 500 k-points, spin-polarised): from 17 s (1 step) to 80 s (3 steps) on 16 vCPUs, summing to 6.2 min."]}}